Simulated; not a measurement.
{"formula": "Pd2Ge", "space_group": "P-62m", "property": "relaxed structure and ground state", "method": {"name": "r²SCAN", "program": "ABINIT 10.8.3", "in_general": "The crystal is relaxed with density functional theory in ABINIT, a plane-wave PAW code, using r²SCAN, a meta-GGA functional, with spin. DFT starts from a learned potential's guess (PET-MAD or PET-OMat) where that lies near the starting structure, and from the starting structure too where the guess goes far. A few collinear magnetic orders are tried wherever a moment survives, and the relaxation keeps the starting symmetry unless such an order lowers it. All this is at 0 K, for perfectly ordered crystals, without zero-point energy, spin–orbit coupling, a Hubbard U or long-range dispersion forces. ABINIT's PAW files are the JTH set, which was made with PBE."}, "values": {"volume_Å3_per_atom": 15.17, "density_g_per_cm3": 10.42, "formation_energy_eV_per_atom": -0.507, "band_gap_eV": 0.0, "magnetic_order": "none"}, "structure": {"cell": {"a": 6.686, "c": 3.526}, "sites": [["Pd", "3f", 0.3933, 0, 0], ["Pd", "3g", 0.733, 0, 0.5], ["Ge", "1a", 0, 0, 0], ["Ge", "2d", "1/3", "2/3", 0.5]], "relaxed_in": "r²SCAN", "starting_structure": "a calculated one from the Materials Project", "before_relaxation": {"space_group": "P-62m", "cell": {"a": 6.693, "c": 3.498}, "sites": [["Pd", "3f", 0.3936, 0, 0], ["Pd", "3g", 0.7334, 0, 0.5], ["Ge", "1a", 0, 0, 0], ["Ge", "2d", "1/3", "2/3", 0.5]]}}, "notes_on_the_results": {"notes": ["Relaxed Pd₂Ge: space group P-62m, 9 atoms in the primitive cell, 15.17 Å³ per atom, 10.42 g/cm³", "Neighbours: Pd1 has 5 Ge (1 at 2.63 and 4 at 2.71 Å) and 6 Pd (2 at 2.88 and 4 at 2.92 Å). Pd2 has 4 Ge (2 at 2.48 and 2 at 2.51 Å) and 6 Pd (2 at 2.88 and 4 at 2.92 Å). Ge1 has 9 Pd (6 at 2.51 and 3 at 2.63 Å) [tricapped trigonal prism]. Ge2 has 9 Pd (3 at 2.48 and 6 at 2.71 Å). The shortest Ge–Ge distance is 3.53 Å.", "Formation energy: −0.507 eV per atom, from fcc Pd (space group Fm-3m, ferromagnetic in r²SCAN, unlike the real metal; the moments lower it by about 10 meV per atom) and Ge (space group Fd-3m).", "Magnetism: no moments. No lower state came from starting with parallel spins.", "Band gap (r²SCAN): none, so it is a metal. Its electrons could fill whole bands, but these overlap the next by at least 1.94 eV. The density of states at the Fermi level, averaged over about 0.1 eV, is 0.21 per eV per atom."]}, "run_times": {"this_calculation": ["ABINIT, r²SCAN single point, 4 runs (9 atoms): from 3.3 min (225 k-points, light settings) to 7.1 min (225 k-points, spin-polarised, light settings) on 16 vCPUs (AMD EPYC), summing to 19 min.", "The learned potential PET-OMat, finite-difference Hessian to precondition DFT's relaxation, 2 runs (9 atoms): 11 to 15 s each on 4 vCPUs (AMD EPYC).", "ABINIT, r²SCAN relaxation, 2 runs (9 atoms): 7.8 min (396 k-points, 2 steps) and 9.1 min (225 k-points, 4 steps) on 16 vCPUs (AMD EPYC).", "ABINIT, r²SCAN single point with band energies (9 atoms, 396 k-points, bands at 98 k-points): 7.3 min on 16 vCPUs (AMD EPYC).", "Together these used 11 vCPU-hours."]}}